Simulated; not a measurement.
{"material": "Ru₂Si on Ga₂AsP(110)", "family": "semiconductors under one contact", "design": {"semiconductor": "Ga2AsP", "face": "(110)", "contact": "Ru2Si"}, "name": "Ru₂Si on Ga₂AsP(110)", "semiconductor": "Ga2AsP", "semiconductor_face": "(110)", "contact": "Ru2Si", "contact_structure": "Co₂Si type", "contact_space_group": "Pnma", "spin": "none, so any magnetic order is left out", "terminating_element": null, "segregated_element": null, "method": "Periodic cells of alternating semiconductor and contact, each with two interfaces and its own orientation of the contact, which takes the strain. The learned potential PET-MAD chose each cell's endings and arrangement. Our DFT code then relaxed all but the semiconductor's middle in r²SCAN (with that build's own PAW datasets, at 480 eV). That build's own runs of the bulk crystals set its energies and levels against tables of the crystals' lattices, energies of formation and HSE06 band edges. Those tables and the comparison with measurements were made beforehand, with older builds of our DFT code. A barrier joins r²SCAN's Fermi level to the bulk's HSE06 band edges through the electrostatic potential in that middle, with spin–orbit coupling in the valence edge. It and the interface energy are means of the cell's two interfaces. The interface energy is against the bulk semiconductor and the strained contact, whose strain energy is the learned potential's, at the chemical potentials given, which are in the middle of any range that is left free, and against the pure element for any added atoms. That with no reservoir has each cell at the potentials that favour it least, of those that the two crystals allow with the difference between the two mixed elements held as given. A relaxation has settled once its forces are under 0.12 eV/Å and the next step promises under 0.03 eV, or once they are under 0.35 eV/Å and two steps have gained under 0.03 eV.", "check_against_measurements": {"summary": "The calculated electron barriers were compared with 84 published values, for cleanly laid metals and a few silicides on 16 semiconductors, and their difference between two semiconductors under one contact was 0.42 eV off (root mean square), or 0.38 eV without two partly finished cases. Diamond, SiC, GaN and ZnO were then set aside, as their barriers had been 0.6 to 1.2 eV off in separate checks of changing the contact, and on the other eleven it was 0.30 eV off, against 0.58 eV for predicting none, with barriers that were 0.16 eV too low on average, and nearly 0.4 eV on ZnS, ZnTe and CdTe. The difference between two contacts on one III–V crystal was worse than predicting none, and so was that between two nitrides or other such compounds on Si or Ge. On Ge, counting a later comparison, six of the seven contacts that were calculated under 0.35 eV measure 0.49 to 0.60. The ordered alloys, InAs, GaSb, AlSb, AlP, BP, BAs, BeTe, CdSe, the polar faces of CdS, compound contacts on any of these but Si and Ge, hole barriers, interface energies and the effect of changing the face are unchecked.", "properties": {"electron barrier": {"bar": "missed, with an error in a change of 0.42 eV, against a bar of 0.40 and 1.50 for predicting no change, once two partly finished cases are counted", "least_change_taken_as_resolved": "0.45 eV"}}, "failed": {"a barrier's change between two contacts on one III–V crystal": "an error in a change of 0.22 eV, against a bar of 0.40 and 0.17 for predicting no change", "a barrier's change between two nitrides or other such compounds on Si or Ge": "an error in a change of 0.36 eV, against a bar of 0.40 and 0.26 for predicting no change"}}, "notes": ["with one cell, the barrier is that of the arrangement found, and another search could give a different one", "arsenic's chemical potential is against its layers as r²SCAN relaxed them, which lie much further apart than in grey arsenic", "every interface is clean and at 0 K; the search lets the outer 3 to 4 Å of each crystal mix, which for a reactive metal can take up most or all of the contact, as that may be only 11 Å thick", "the search is short and can miss the lowest arrangement, and the barriers have no image lowering or band bending", "the k-mesh is shifted to leave out the zone's centre, so states at a band's very edge aren't sampled; a negative barrier means that the Fermi level lies in the band, and its size is rough", "VASP supplied the band edges' small steps from the k-mesh to the true extrema, and the spin–orbit shift", "the two mixed elements' chemical potentials differ as the energies of formation of GaAs and GaP do, or as nearly as the contact allows", "Ga₂AsP is an ordered crystal, which stands for the alloy with equal parts"], "electron_barrier_eV": 0.96, "hole_barrier_eV": 0.85, "hse06_band_gap_eV": 1.81, "interface_energy_J_per_m2": 0.15, "interface_energy_with_no_reservoir_J_per_m2": 0.15, "values_are": "means over the cells", "cells_without_a_result": 0, "barrier_standard_error_eV": 0.14, "barrier_standard_error_is": "from the 0.14 eV by which such a contact's cells usually scatter", "chemical_potentials_against_the_elements_eV": {"Ga": -0.44, "As": -0.44, "P": -0.59, "Ru": -0.3, "Si": -0.6}, "cells": [{"contact_face": "(001)", "contact_strains_percent": [5.7, -1.8], "area_angstrom2": 43.7, "formula": "As14Ga30P16Ru32Si16", "electron_barrier_eV": 0.96, "hole_barrier_eV": 0.85, "interface_energy_J_per_m2": 0.15, "k_mesh": [4, 4, 1], "largest_force_eV_per_angstrom": 0.114, "relaxation_settled": true, "thickest_mixed_layer_angstrom": 0.0, "contact_atoms": 48, "contact_atoms_over_3.6_angstrom_from_the_semiconductors": 28, "structure_from_the_learned_potential": {"lattice_angstrom": [[3.93, 5.561, 0.0], [-3.93, 5.561, 0.0], [-0.026, 2.427, 43.316]], "species": ["Ru", "Ru", "Si", "Si", "Ru", "Ru", "Ru", "Ru", "Si", "Si", "Ru", "Ru", "Ga", "Ga", "P", "P", "As", "As", "Ga", "Ga", "P", "P", "Ga", "Ga", "Ga", "Ga", "As", "As", "Ga", "P", "Ga", "P", "As", "Ga", "As", "Ga", "Ga", "P", "Ga", "P", "As", "Ga", "As", "Ga", "Ga", "P", "Ga", "P", "As", "Ga", "As", "Ga", "Ga", "P", "Ga", "P", "As", "As", "Ga", "Ga", "Ga", "Ga", "P", "P", "Ga", "Ga", "As", "As", "P", "P", "Ga", "Ga", "Ru", "Ru", "Si", "Si", "Ru", "Ru", "Ru", "Ru", "Si", "Si", "Ru", "Ru", "Ru", "Ru", "Si", "Si", "Ru", "Ru", "Ru", "Ru", "Si", "Si", "Ru", "Ru", "Ru", "Ru", "Si", "Si", "Ru", "Ru", "Ru", "Ru", "Si", "Si", "Ru", "Ru"], "cartesian_positions_angstrom": [[-2.2, 7.984, -17.692], [2.222, 7.981, -17.692], [0.011, 0.74, -17.19], [0.011, 6.755, -16.934], [0.012, 4.405, -16.758], [0.011, 9.457, -16.978], [-2.078, 5.802, -15.588], [2.099, 5.805, -15.586], [2.06, 3.478, -15.56], [-2.039, 3.476, -15.559], [0.012, 2.29, -15.266], [0.012, 7.607, -14.76], [0.008, 4.979, -14.198], [0.01, 10.357, -14.17], [2.156, 7.332, -13.861], [-2.133, 7.331, -13.862], [0.011, 4.219, -11.851], [0.011, 9.699, -11.807], [-1.99, 8.295, -11.685], [2.012, 8.297, -11.684], [-1.967, 6.93, -9.784], [1.982, 6.931, -9.782], [0.008, 5.623, -9.864], [0.008, 11.157, -9.842], [1.976, 8.299, -7.836], [-1.964, 8.298, -7.837], [0.007, 4.176, -7.89], [0.005, 9.721, -7.873], [0.003, 0.039, -5.899], [-1.964, 6.945, -5.891], [0.002, 5.601, -5.903], [1.968, 6.944, -5.891], [-0.0, 9.732, -3.931], [-1.965, 8.293, -3.931], [-0.0, 4.171, -3.931], [1.965, 8.293, -3.931], [-0.0, 0.049, -1.965], [-1.965, 6.951, -1.965], [-0.0, 5.61, -1.965], [1.965, 6.951, -1.965], [-0.0, 9.732, 0.0], [-1.965, 8.293, 0.0], [-0.0, 4.171, 0.0], [1.965, 8.293, 0.0], [-0.0, 0.049, 1.965], [-1.965, 6.951, 1.965], [-0.0, 5.61, 1.965], [1.965, 6.951, 1.965], [-0.0, 9.732, 3.931], [-1.965, 8.293, 3.931], [-0.0, 4.171, 3.931], [1.965, 8.293, 3.931], [-0.005, 0.037, 5.905], [-1.97, 6.943, 5.889], [-0.005, 5.599, 5.9], [1.96, 6.942, 5.889], [-0.006, 4.158, 7.876], [-0.006, 9.73, 7.89], [1.956, 8.294, 7.835], [-1.967, 8.294, 7.835], [-0.01, 5.594, 9.845], [-0.011, 11.177, 9.863], [1.948, 6.925, 9.781], [-1.968, 6.925, 9.78], [1.91, 8.293, 11.676], [-1.923, 8.294, 11.676], [-0.007, 4.13, 11.817], [-0.007, 9.78, 11.855], [-1.761, 7.306, 13.841], [1.735, 7.305, 13.842], [-0.014, 4.857, 14.16], [-0.014, 10.465, 14.242], [-0.012, 2.05, 14.595], [-0.013, 7.848, 15.317], [1.936, 3.467, 15.536], [-1.966, 3.468, 15.54], [-1.916, 5.804, 15.573], [1.889, 5.803, 15.576], [-0.014, 3.906, 16.688], [-0.014, 9.997, 16.986], [-0.012, 1.285, 16.794], [-0.014, 6.278, 17.138], [-1.838, 7.844, 17.671], [1.81, 7.844, 17.674], [1.736, 5.019, 18.411], [-1.766, 5.018, 18.407], [-0.015, 3.382, 19.025], [-0.02, 9.379, 19.189], [-0.012, 0.969, 19.177], [-0.012, 6.955, 19.481], [1.96, 2.976, 20.329], [-1.995, 2.987, 20.329], [-2.026, 6.107, 20.596], [2.002, 6.117, 20.599], [-0.011, 4.824, 21.15], [-0.016, 10.301, 21.4], [-0.018, 1.968, 21.779], [-0.014, 7.582, 22.114], [2.041, 3.347, 22.746], [-2.067, 3.342, 22.751], [-1.95, 5.743, 22.969], [1.919, 5.747, 22.973], [-0.014, 3.835, 23.754], [-0.015, 9.825, 24.152], [-0.014, 1.136, 23.982], [-0.016, 6.247, 24.261], [-1.912, 7.719, 24.94], [1.883, 7.719, 24.944]]}, "structure_relaxed_in_r2scan": {"lattice_angstrom": [[3.93, 5.561, 0.0], [-3.93, 5.561, 0.0], [0.003, 2.794, 43.365]], "species": ["Ru", "Ru", "Si", "Si", "Ru", "Ru", "Ru", "Ru", "Si", "Si", "Ru", "Ru", "Ga", "Ga", "P", "P", "As", "As", "Ga", "Ga", "P", "P", "Ga", "Ga", "Ga", "Ga", "As", "As", "Ga", "P", "Ga", "P", "As", "Ga", "As", "Ga", "Ga", "P", "Ga", "P", "As", "Ga", "As", "Ga", "Ga", "P", "Ga", "P", "As", "Ga", "As", "Ga", "Ga", "P", "Ga", "P", "As", "As", "Ga", "Ga", "Ga", "Ga", "P", "P", "Ga", "Ga", "As", "As", "P", "P", "Ga", "Ga", "Ru", "Ru", "Si", "Si", "Ru", "Ru", "Ru", "Ru", "Si", "Si", "Ru", "Ru", "Ru", "Ru", "Si", "Si", "Ru", "Ru", "Ru", "Ru", "Si", "Si", "Ru", "Ru", "Ru", "Ru", "Si", "Si", "Ru", "Ru", "Ru", "Ru", "Si", "Si", "Ru", "Ru"], "cartesian_positions_angstrom": [[-1.958, 7.832, -17.623], [1.957, 7.832, -17.623], [-0.0, 0.848, -17.135], [-0.0, 6.398, -17.135], [-0.0, 4.124, -16.798], [-0.0, 9.701, -16.804], [-1.965, 5.756, -15.538], [1.964, 5.756, -15.538], [1.965, 3.466, -15.561], [-1.966, 3.466, -15.56], [-0.0, 2.102, -15.122], [-0.0, 7.669, -15.129], [-0.0, 4.891, -14.198], [-0.0, 10.423, -14.203], [1.965, 7.318, -13.846], [-1.966, 7.318, -13.846], [0.0, 4.196, -11.828], [-0.0, 9.753, -11.828], [-1.966, 8.306, -11.676], [1.965, 8.307, -11.676], [-1.967, 6.941, -9.782], [1.966, 6.941, -9.782], [-0.0, 5.615, -9.844], [-0.0, 11.176, -9.849], [1.962, 8.281, -7.829], [-1.963, 8.281, -7.83], [-0.0, 4.156, -7.88], [-0.0, 9.724, -7.884], [0.0, 0.032, -5.907], [-1.968, 6.943, -5.876], [-0.0, 5.596, -5.908], [1.968, 6.942, -5.876], [0.0, 9.732, -3.931], [-1.965, 8.293, -3.931], [0.0, 4.171, -3.931], [1.965, 8.293, -3.931], [0.0, 0.049, -1.965], [-1.965, 6.951, -1.965], [0.0, 5.61, -1.965], [1.965, 6.951, -1.965], [0.0, 9.732, 0.0], [-1.965, 8.293, 0.0], [0.0, 4.171, 0.0], [1.965, 8.293, 0.0], [0.0, 0.049, 1.965], [-1.965, 6.951, 1.965], [0.0, 5.61, 1.965], [1.965, 6.951, 1.965], [0.0, 9.732, 3.931], [-1.965, 8.293, 3.931], [0.0, 4.171, 3.931], [1.965, 8.293, 3.931], [0.001, 0.038, 5.904], [-1.963, 6.947, 5.88], [0.001, 5.597, 5.906], [1.966, 6.947, 5.88], [0.002, 4.166, 7.882], [0.002, 9.736, 7.881], [1.964, 8.29, 7.832], [-1.96, 8.29, 7.831], [0.002, 5.611, 9.851], [0.002, 11.172, 9.856], [1.969, 6.934, 9.77], [-1.966, 6.934, 9.77], [1.964, 8.298, 11.671], [-1.96, 8.298, 11.671], [0.002, 4.182, 11.831], [0.002, 9.748, 11.838], [-1.952, 7.325, 13.849], [1.956, 7.326, 13.849], [0.002, 4.881, 14.199], [0.002, 10.462, 14.201], [0.002, 2.107, 15.109], [0.002, 7.683, 15.144], [1.965, 3.474, 15.558], [-1.961, 3.474, 15.558], [-1.958, 5.764, 15.539], [1.962, 5.764, 15.539], [0.002, 4.131, 16.799], [0.002, 9.716, 16.806], [0.002, 0.868, 17.13], [0.002, 6.401, 17.14], [-1.957, 7.847, 17.622], [1.961, 7.847, 17.622], [1.962, 5.15, 18.411], [-1.957, 5.15, 18.411], [0.002, 3.807, 19.14], [0.002, 9.394, 19.148], [0.002, 1.424, 19.404], [0.002, 7.004, 19.404], [1.968, 3.15, 20.338], [-1.964, 3.149, 20.338], [-1.964, 6.317, 20.63], [1.968, 6.315, 20.629], [0.002, 5.006, 21.309], [0.003, 10.564, 21.322], [0.002, 2.225, 22.057], [0.002, 7.787, 22.047], [1.965, 3.538, 22.734], [-1.96, 3.538, 22.734], [-1.961, 5.931, 23.028], [1.966, 5.931, 23.028], [0.002, 4.22, 23.966], [0.002, 9.776, 23.956], [0.002, 1.034, 24.222], [0.003, 6.608, 24.221], [-1.959, 7.93, 24.952], [1.964, 7.93, 24.952]]}}], "run_times": ["structure search with the learned potential PET-MAD, 4 runs (100 to 167 atoms): 477 to 908 s each on 16 vCPUs (AMD EPYC, Intel Xeon).", "r²SCAN relaxation of a contact's cell in our DFT code (108 atoms): 815 s on 16 vCPUs (Intel Xeon).", "r²SCAN single point of a contact's cell in our DFT code (108 atoms): 86 s on 16 vCPUs (AMD EPYC).", "r²SCAN single point of the bulk semiconductor in our DFT code (4 atoms): 4 s on 16 vCPUs (AMD EPYC).", "r²SCAN single points of the bulk references in our DFT code, 6 runs (2 to 12 atoms): 4 to 19 s each on 8 vCPUs (AMD EPYC, Intel Xeon).", "r²SCAN single points of the bulk references in our DFT code (2 atoms): 4 s on 16 vCPUs (AMD EPYC)."]}